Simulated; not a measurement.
{"material": "rock-salt MgO with 2 Be for Mg in 16 formula units, with its cations in a quasi-random order, as a (111) film at −2% biaxial strain", "wanted": "its permittivity, soft modes and gap, as a capacitor's dielectric", "series": ["rock-salt MgO with n times 1 Be for Mg, with its cations in a quasi-random order, as a (111) film at −2% biaxial strain: the share changes", "rock-salt MgO with 2 Be for Mg in 16 formula units, with its cations in a quasi-random order, as a (hkl) film at −2% biaxial strain: the film's plane changes", "rock-salt MgO with 2 Be for Mg in 16 formula units, with its cations in a quasi-random order, as a (111) film under biaxial strain: the strain changes"], "method": "Plane-wave PAW DFT in VASP 6.6.1 (a patched build, r10), at 0 K and without spin, in a neutral periodic cell, Mg₁₄Be₂O₁₆. It has a cutoff of 600 eV, mostly the GW potentials, a correction for Pulay stress, and 16 k-points, moved a quarter of a step off Γ. Its cations' order is the one in that cell whose pair correlations are nearest to a random alloy's. The learned potential PET-MAD searched for distortions from 33 shaken starts, and PBEsol relaxed its lowest 3 minima and went on from the lowest. As each Be can leave its site in many ways, the stress-free cell at first had three searches, of which a later one replaced the first only if PBEsol put it 3 meV per formula unit lower. Each functional relaxed the atoms and the lattice itself, and went on downhill wherever a vibration at Γ was unstable, alone or with a strain, whose stiffness was taken from the learned potential. So only distortions with this cell's period were tried. PBEsol then relaxed the cell again from the lowest minimum of at least eight more searches, each four times as long as the first and from another seed. None ended in another form of this phase that was clearly lower. Lower forms may remain. The film is a bulk cell with no surfaces, which can stretch and shear out of its plane. Its strain is counted from the stress-free cell's lattice in the same functional, with the shear that its dopants' order gives it, and is positive in tension. Force constants are by central differences: along all 93 directions in PBEsol, and along the soft and polar ones (11 in r²SCAN+rVV10 and 14 in the LDA) in the others, with PBEsol's between the rest. Optical permittivities and Born charges are by perturbation theory, which VASP doesn't have for meta-GGAs. So each permittivity that is labelled r²SCAN+rVV10 has that functional's structure and forces, but PBEsol's optical part and Born charges on that structure. For fields of 1 MV/cm, the atoms are relaxed at fixed strain under the field's forces on their zero-field Born charges, with the symmetry that the field leaves. Gaps are on a finer mesh through Γ. A hybrid's is for the r²SCAN+rVV10 structure, as PBEsol's gap there plus the hybrid's change from it on a coarse mesh. The dielectric-dependent hybrid is PBE0 with its share of exact exchange set to 1 over PBEsol's mean optical permittivity there.", "definitions": "Permittivities are relative and at fixed strain, for one domain with classical ions at 0 K, and have no part from moving walls, hopping defects or carriers. a, b and c are the conventional axes of the ideal rock-salt structure, as this cell deforms them. Where it shears them, values along a, b and c are along the three perpendicular directions that lie nearest to them. A mean is a third of the trace. A numerical range is for every force constant being 0.1 eV/Å² stiffer or softer, and a permittivity is given as over a value where a direction that carries a dipole is too flat to resolve. The permittivity between two fields is the change in electric displacement over the change in field, each applied to the relaxed cell. An axis's soft mode is the lowest transverse vibration that gives at least a tenth of the ions' permittivity along it, or else the one that gives most. Where several give about a tenth, a slight change in the forces can change which that is. Even with no strain, a film's plane can split equal vibrations, and so their share. A negative frequency is an imaginary one. A polar distortion is one that allows a polarisation which the ions on their ideal sites wouldn't, and may be only a dopant's off-centring. Shifts are from the nearest ideal sites, less the anions' mean shift. Their polarisation has no part from the electrons, and includes that of the atoms that move around a dopant or vacancy, which isn't ferroelectricity. Space groups hold within 0.012 Å, and coordinations are Hoppe's effective ones. A cell's framework is the bonds of the cations on Mg's sites, up to 1.3 times each one's mean length. The cell counts as its phase while it keeps most of the ideal framework's bonds, gains few others, and keeps roughly its shape, so it may be tilted, distorted, or rebuilt around a dopant.", "known_errors": ["Against measurements, where the first method is judged by marks that were set beforehand. In these checks alone, a cell with any polar distortion counts as having a 1/ε of 0, since none of the measured crystals is ferroelectric.", "1/ε of rock-salt oxides at room temperature, in r²SCAN+rVV10, PBEsol and the LDA: 4 values are off by a mean 20%, 32% and 29%, or with signs −18%, −32% and −27% (mark 20%). That passes.", "1/ε between undoped oxides or their axes, in r²SCAN+rVV10, PBEsol and the LDA: 20 changes are off by 23%, 24% and 26% of their mean size (mark 50%); the sign is right in 20, 20 and 20 of 20 (mark 80%). That passes. Scored again afterwards, with each polar cell's own permittivity: 20 changes are off by 24%, 26% and 26% of their mean size; the sign is right in 20, 19 and 20 of 20.", "1/ε with doping or alloying, in rutile, perovskites and MgO, where Al in rutile has only a sign, in r²SCAN+rVV10, PBEsol and the LDA: 7 changes are off by 132%, 122% and 136% of their mean size (mark 50%); the sign is right in 8, 5 and 7 of 10 (mark 80%). That misses. Scored again afterwards, with each polar cell's own permittivity: 7 changes are off by 62%, 72% and 63% of their mean size; the sign is right in 8, 6 and 7 of 10.", "Anatase's soft mode under strain, with no measurement on strained rutile, in r²SCAN+rVV10, PBEsol and the LDA: 3 changes are off by 113%, 121% and 62% of their mean size (mark 50%); the sign is right in 3, 3 and 3 of 3 (mark 100%). That misses.", "The permittivity in a field has no check against measurements for such oxides.", "Undoped oxides' soft modes at room temperature, in r²SCAN+rVV10, PBEsol and the LDA: 11 values are off by a mean 17%, 27% and 15%, or with signs −14%, −27% and −9% (mark 15%). That misses.", "Lattice constants from rutile to RuO₂, IrO₂ and SnO₂, in r²SCAN+rVV10, PBEsol and the LDA: 6 changes are off by 10%, 17% and 16% of their mean size (mark 20%); the sign is right in 6, 6 and 6 of 6 (mark 100%). That passes.", "Undoped oxides' lattice constants at room temperature, in r²SCAN+rVV10, PBEsol and the LDA: 12 values are off by a mean 0.2%, 0.3% and 1.2%, or with signs −0.2%, −0.3% and −1.2% (mark 0.5%). That passes.", "Undoped oxides' optical permittivity, which for the first method is PBEsol's on its structure, in r²SCAN+rVV10, PBEsol and the LDA: 7 values are off by a mean 15%, 16% and 15%, or with signs 15%, 16% and 15% (mark 10%). That misses.", "Undoped oxides' gaps, mostly optical ones, in HSE06, the dielectric-dependent hybrid, r²SCAN+rVV10, PBEsol and the LDA: 18 values are off by a mean 8%, 6%, 29%, 42% and 40%, or with signs −2.6%, 3.0%, −29%, −42% and −40% (mark 10%); 11 changes are off by 38%, 20%, 38%, 48% and 43% of their mean size (mark 50%); the sign is right in 10, 11, 10, 9 and 10 of 11 (mark 80%). That passes.", "Measured films of about Mg₁₃Be₃O₁₆ have a permittivity of 18 (Lee and others), nearly twice MgO's, which this method misses: r²SCAN+rVV10 gives about 9.6, against MgO's 9.5.", "A finer k-mesh moved a soft mode's force constant by up to 0.1 eV/Å² in rutile, anatase and SrTiO₃, which is about 3% of a permittivity of 100, and 30% of one of 1,000. Equivalent axes can differ by as much. Four cases were repeated whole on finer meshes, which moved their gaps by under 1%.", "In the first 63 repeats in Quantum ESPRESSO, with other potentials, PBEsol's 1/ε differed by a median 3%. Soft crystals differed more: KTaO₃'s permittivity was about 330 here and 2,500 there, and BaO's 109 and 75.", "A doped cell is one arrangement, and not an average over them. So the arrangement, and the cell's shape, can decide the sign of a change, and of a trend with the share.", "The learned potential slightly favours polar forms. Of the first 135 cells that were searched again from another seed, two ended lower, by 1 and 4 meV per formula unit. "], "static_permittivity_normal_to_the_film": {"r²SCAN+rVV10": 9.21, "PBEsol": 9.85, "LDA": 9.54}, "static_permittivity_along_a_b_c": {"r²SCAN+rVV10": [9.97, 9.17, 9.32], "PBEsol": [10.7, 9.86, 10.0], "LDA": [10.5, 9.52, 9.7]}, "mean_static_permittivity": {"r²SCAN+rVV10": 9.49, "PBEsol": 10.2, "LDA": 9.92}, "principal_static_permittivities": {"r²SCAN+rVV10": [8.79, 9.71, 9.97], "PBEsol": [9.39, 10.5, 10.7], "LDA": [9.01, 10.2, 10.5]}, "optical_permittivity_along_a_b_c": {"PBEsol on the r²SCAN+rVV10 structure": [3.18, 3.16, 3.16], "PBEsol": [3.2, 3.18, 3.18], "LDA": [3.14, 3.12, 3.13]}, "normal to the film": {"static_permittivity's_numerical_range": {"r²SCAN+rVV10": [9.15, 9.26], "PBEsol": [9.79, 9.92], "LDA": [9.48, 9.61]}, "permittivity_between_fields_of_±1_MV_per_cm": {"r²SCAN+rVV10": 9.21, "PBEsol": 9.86, "LDA": 9.55}, "polarisation_gained_in_each_field_uC_per_cm2": {"r²SCAN+rVV10": [0.73, 0.73], "PBEsol": [0.78, 0.78], "LDA": [0.76, 0.76]}, "energy_stored_in_each_field_J_per_cm3": {"r²SCAN+rVV10": [0.36, 0.36], "PBEsol": [0.39, 0.39], "LDA": [0.38, 0.38]}}, "soft_mode_along_a_b_c_per_cm": {"r²SCAN+rVV10": [409, 490, 490], "PBEsol": [387, 379, 468], "LDA": [403, 491, 491]}, "its_share_of_the_ions'_permittivity": {"r²SCAN+rVV10": [0.26, 0.1, 0.12], "PBEsol": [0.26, 0.1, 0.13], "LDA": [0.12, 0.11, 0.13]}, "the_cell's_lowest_and_highest_optical_vibration_per_cm": {"PBEsol": [199, 813]}, "gap_eV": {"r²SCAN+rVV10": 5.79, "PBEsol": 4.73, "LDA": 5.14, "HSE06": 6.73, "dielectric-dependent hybrid": 8.17}, "dielectric-dependent_hybrid's_share_of_exact_exchange": 0.316, "space_group": {"r²SCAN+rVV10": "P1, with a polar distortion", "PBEsol": "P1, with a polar distortion", "LDA": "P1, with a polar distortion"}, "a_b_c_A": {"r²SCAN+rVV10": [4.124, 4.118, 4.118], "PBEsol": [4.143, 4.139, 4.139], "LDA": [4.09, 4.091, 4.091]}, "angles_deg": {"r²SCAN+rVV10": [89.5, 89.0, 89.1], "PBEsol": [89.5, 89.0, 89.1], "LDA": [89.5, 89.0, 89.1]}, "volume_per_formula_unit_A3": {"r²SCAN+rVV10": 17.48, "PBEsol": 17.74, "LDA": 17.1}, "mean_polar_shift_of_Mg_along_a_b_c_A": {"r²SCAN+rVV10": [0.008, -0.024, 0.024], "PBEsol": [0.008, -0.024, 0.024], "LDA": [0.006, -0.022, 0.022]}, "polarisation_of_the_ions'_shifts_by_formal_charges_uC_per_cm2": {"r²SCAN+rVV10": 17.8, "PBEsol": 17.1, "LDA": 16.5}, "as_a_film": {"normal_along_a_b_c": [0.58, 0.58, 0.58], "mean_stress_in_the_plane_GPa": {"r²SCAN+rVV10": -8.0, "PBEsol": -7.3, "LDA": -7.9}, "energy_over_the_stress-free_cell_meV_per_formula_unit": {"r²SCAN+rVV10": 17.5, "PBEsol": 16.1, "LDA": 16.8}}, "what_explains_them_in_r²SCAN+rVV10": {"by_element": {"Be": {"mean_bond_A": 1.643, "shortest_bond_A": 1.6, "coordination": 3.0, "largest_shift_A": 0.69, "mean_PBEsol_born_charge_along_a_b_c_e": [2.04, 1.98, 1.98]}, "Mg": {"mean_bond_A": 2.062, "shortest_bond_A": 1.977, "coordination": 5.9, "largest_shift_A": 0.1, "mean_PBEsol_born_charge_along_a_b_c_e": [1.95, 1.95, 1.95]}, "O": {"largest_shift_A": 0.18, "mean_PBEsol_born_charge_along_a_b_c_e": [-1.96, -1.96, -1.96]}}, "framework's_bonds": {"ideal": 96, "lost": 6, "new": 0}, "valence_edge": {"over_the_mean_potential_at_the_oxygen_cores_eV": 121.56, "elements'_shares": {"O": 0.97}}, "conduction_edge": {"over_the_mean_potential_at_the_oxygen_cores_eV": 127.35, "elements'_shares": {"O": 0.5, "Mg": 0.38, "Be": 0.12}}}, "changes": {"from": "rock-salt MgO with 2 Be for Mg in 16 formula units, with its cations in a quasi-random order, as a (111) film at 0% biaxial strain", "1000 over the static permittivity normal to the film": {"r²SCAN+rVV10": 3.3, "PBEsol": 2.5, "LDA": 0.4, "methods_agree_on_the_sign": "too close to tell"}, "1000 over the mean static permittivity": {"r²SCAN+rVV10": 2.4, "PBEsol": 1.3, "LDA": -0.8, "methods_agree_on_the_sign": "too close to tell"}, "the permittivity between fields of ±1 MV/cm normal to the film": {"r²SCAN+rVV10": -0.29, "PBEsol": -0.24, "LDA": -0.04, "methods_agree_on_the_sign": "too close to tell"}, "the gap, in eV": {"r²SCAN+rVV10": 0.29, "PBEsol": 0.27, "LDA": 0.29, "HSE06": 0.29, "dielectric-dependent hybrid": 0.33, "methods_agree_on_the_sign": "yes"}}, "r²SCAN+rVV10_structure": {"cell_A": [[4.181, 4.17, 4.175], [4.12, 4.137, -4.061], [-4.128, 4.066, -4.141]], "fractional_positions": {"Be": "0.2477 0.9276 0.7511; 0.2516 0.2353 0.9157", "Mg": "0.0096 0.2528 0.2510; 0.0045 0.0052 0.0031; 0.9955 0.7414 0.7573; 0.9993 0.4997 0.4941; 0.5014 0.2493 0.7455; 0.2498 0.4972 0.2441; 0.2502 0.7480 0.4975; 0.4902 0.0130 0.4893; 0.7459 0.0068 0.2531; 0.7592 0.2510 0.5093; 0.7550 0.5024 0.7572; 0.4950 0.7605 0.2475; 0.5048 0.4884 0.0115; 0.7397 0.7605 0.9995", "O": "0.0211 0.9916 0.5250; 0.0167 0.2519 0.7631; 0.9840 0.5166 0.9996; 0.4867 0.0172 0.9989; 0.2498 0.9955 0.2556; 0.5031 0.5038 0.5046; 0.9973 0.7565 0.2522; 0.2496 0.4777 0.7659; 0.2509 0.2580 0.4948; 0.5151 0.2518 0.2642; 0.7521 0.0029 0.7545; 0.4762 0.7641 0.7541; 0.2498 0.7623 0.9833; 0.7484 0.5044 0.2530; 0.7513 0.2528 0.0030; 0.7485 0.7536 0.5016"}}, "run_times": ["a search with the learned potential PET-MAD, 11 runs (32 atoms): 75 to 303 s each on 16 vCPUs (AMD EPYC).", "a search with the learned potential PET-MAD, 9 runs (32 atoms): 117 to 192 s each on 32 vCPUs (AMD EPYC, Intel Xeon).", "PBEsol relaxation in VASP, 14 runs (32 atoms): 53 to 134 s each on 32 vCPUs (AMD EPYC, Intel Xeon).", "PBEsol forces on displaced atoms in VASP, 22 runs (32 atoms): 292 to 699 s each on 32 vCPUs (AMD EPYC, Intel Xeon).", "r²SCAN+rVV10 relaxation in VASP, 2 runs (32 atoms): 540 to 678 s each on 32 vCPUs (AMD EPYC).", "PBEsol permittivity and Born charges by perturbation theory in VASP, 4 runs (32 atoms): 291 to 353 s each on 32 vCPUs (AMD EPYC).", "r²SCAN+rVV10 forces on displaced atoms in VASP, 11 runs (32 atoms): 197 to 688 s each on 32 vCPUs (AMD EPYC, Intel Xeon).", "r²SCAN+rVV10 relaxation under constant forces in VASP, 4 runs (32 atoms): 382 to 573 s each on 32 vCPUs (AMD EPYC, Intel Xeon).", "PBEsol relaxation under constant forces in VASP, 4 runs (32 atoms): 67 to 110 s each on 32 vCPUs (AMD EPYC, Intel Xeon).", "LDA relaxation in VASP, 2 runs (32 atoms): 83 to 135 s each on 32 vCPUs (AMD EPYC).", "LDA forces on displaced atoms in VASP, 9 runs (32 atoms): 53 to 443 s each on 32 vCPUs (AMD EPYC, Intel Xeon).", "LDA permittivity and Born charges by perturbation theory in VASP, 2 runs (32 atoms): 207 to 261 s each on 32 vCPUs (AMD EPYC).", "LDA relaxation under constant forces in VASP, 4 runs (32 atoms): 67 to 106 s each on 32 vCPUs (AMD EPYC, Intel Xeon).", "r²SCAN+rVV10 levels on a fine mesh in VASP (32 atoms): 150 s on 32 vCPUs (AMD EPYC).", "PBEsol levels on a fine mesh in VASP, 3 runs (32 atoms): 84 to 129 s each on 32 vCPUs (AMD EPYC).", "LDA levels on a fine mesh in VASP (32 atoms): 62 s on 32 vCPUs (AMD EPYC).", "HSE06 single point in VASP, 2 runs (32 atoms): 399 to 538 s each on 32 vCPUs (AMD EPYC).", "dielectric-dependent hybrid single point in VASP (32 atoms): 245 s on 32 vCPUs (Intel Xeon)."]}